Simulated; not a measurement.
{"step": "SiHSiH* → 2 SiH*", "face": "Ir(100)", "about": "Part of a network of reactions for the thermal atomic layer deposition of Ir on itself. The slab was cut from the crystal at rev-vdW-DF2's lattice (a = 3.859 Å), and is 7.7 Å thick, with its lowest 60% of atoms held. In rev-vdW-DF2 its surface energy is 22% above that of the lowest face that was tried, (111). In rev-vdW-DF2's tests of this slab with Cl, CO and an adatom, a finer k-mesh than the energies' moved an energy of adsorption by up to 0.009 eV (0.5%), a wider cell (where the site was the same) by 0.02 eV (0.9%), and more held layers by 0.06 eV (3.3%), where the percentages are of those energies' mean size. This face is as it was cut. A real clean Ir(100) takes on a denser, nearly hexagonal top layer, which many adsorbates undo, and which wasn't calculated.", "method": "Plane-wave PAW DFT in our DFT code. rev-vdW-DF2 made the structures and vibrations, from starts that learned potentials proposed, and r²SCAN+rVV10, optB88-vdW and RPBE are single points on those structures. optB88-vdW is close kin to rev-vdW-DF2, so their agreement shows little, and RPBE has no dispersion, so it binds large fragments too weakly. A star marks what is adsorbed. Each fragment is alone in its cell on a clean face, where a film that grows is crowded and rough. Energies are electronic, with no zero-point energy unless they say so. The slab is Ir80, with its lowest 48 atoms held, in a cell of 1.19 nm² by 25 Å, with a dipole correction. Its k-mesh is 2×2 shifted for structures and 3×3 shifted for energies, which are extrapolated from a Gaussian smearing of 0.2 eV. Each energy had a search for lower electronic states. rev-vdW-DF2's also tested for a magnet, and the other methods have spin only where it found one. Wavenumbers are with the slab held still, so by the reduced mass the stretch of a bond to one of its atoms is too low, by up to about half where that atom is much the lighter. Reactants and products are each at their lowest found, and apart, from runs that aren't among those timed here. Atoms count as bonded within 1.22 times the sum of their covalent radii plus 0.1 Å, and hollows of different stacking aren't told apart.", "search": "The learned potential PET-MAD began 18 scans and 40 guesses with the bonds half made, and refined the lowest, which it also tried at 24 other places. Another learned potential climbed from 32 copies of the lowest tops. DFT tried 1 of the lowest paths, and a lower one may exist. Moves between sites and conformers are taken to be faster than the step. One calculator jumped between all these structures, which is the likely cause of any warning on its trajectory's energy.", "known_errors": ["Against 15 barriers of small molecules on Ru, Rh, Ir and NiAl, derived from measurements (three are those of functionals that match molecular beams, one of them RPBE), the mean absolute error was 0.41 eV (46% of the mean size) in rev-vdW-DF2, 0.50 (55%) in r²SCAN+rVV10, 0.35 (39%) in optB88-vdW and 0.16 (18%) in RPBE. On average rev-vdW-DF2 put the 7 from the gas 0.56 eV (77%) too low, the 5 splittings on the surface 0.29 eV (31%) too low and the 3 recombinations 0.28 eV (22%) too high. In rev-vdW-DF2, 29 differences between them of over 0.2 eV (0.87 on average) were 58% off, and 86% had the right sign. So rev-vdW-DF2 missed our pass mark (0.2 eV and 25%, with differences under 50% off and 85% right in sign). RPBE met it. Trends between faces are barely tested. No measured case had a halogen, a precursor or a large ligand, or was on Mo or a silicide.", "A random 162 steps were searched again on PET-MAD alone, about three times as hard and from another seed. In rev-vdW-DF2 its top was over 0.1 eV lower (about 14% of a typical barrier) in 24, and that much higher in 11. Only 10 of the lower ones were converged saddles that lead to the products, and those were at most 0.5 eV lower.", "As a test of the program alone, VASP made r²SCAN+rVV10 single points on the same structures for 1099 steps of smaller fragments without spin. Its barriers differed from our DFT code's by a mean 0.004 eV (0.6% of their mean size), and by at most 0.03."], "outcome": "The top is a saddle that was converged on DFT's forces, with a negative curvature along its mode. DFT relaxations from its two sides gave the structures before and after it. Those could stop at 0.05 eV/Å, so either may be a shelf and no true minimum. The Si–Si distance is already 2.96 Å in the minimum before this saddle, which is past what counts as a bond. ", "reaction_energy_eV": {"rev-vdW-DF2": -2.45, "r²SCAN+rVV10": -2.8, "optB88-vdW": -2.31, "RPBE": -2.41, "range": "0.49 eV, 20% of their mean size (0.49 eV without RPBE)", "signs": "agree"}, "in_rev-vdW-DF2": {"apart": {"SiHSiH*": "Si to 2 Ir (×2)", "SiH*": "Si to 4 Ir"}, "along_the_path": {"before": {"eV_against_the_top_on_the_structures_mesh": -1.01, "parting_Si1–Si3_Å": 2.96, "bonded": "Si to 4 Ir (×2)"}, "top": {"eV_against_the_top_on_the_structures_mesh": 0.0, "parting_Si1–Si3_Å": 4.12, "bonded": "Si to 2 Ir; Si to 4 Ir"}, "after": {"eV_against_the_top_on_the_structures_mesh": -1.26, "parting_Si1–Si3_Å": 5.46, "bonded": "Si to 4 Ir (×2)"}}, "at_the_top": {"bonds_to_the_slab_Å": {"Si1–Ir(s)": [2.27, 2.27], "Si3–Ir(s)": [2.43, 2.43, 2.44, 2.44]}, "own_bonds_Å": {"Si1–H2": 1.5, "Si3–H4": 1.5}, "bader_charge_e": 1.92, "bader_charges_e": {"Si1": 1.69, "H2": -0.59, "Si3": 1.44, "H4": -0.61}, "work_function_eV": {"clean": 5.81, "with_it": 5.32}, "d_band_centre_of_the_bonded_atoms_when_clean_eV": -2.02, "largest_move_of_a_slab_atom_Å": 0.08, "wavenumbers_cm-1": "124i 246 247 282 352 412 423 527 534 539 2111 2114", "structure_Å": "Si1 0.00 0.00 1.82; H2 0.00 0.04 3.31; Si3 0.00 4.10 1.51; H4 0.00 4.10 3.01; Ir(s) -1.43 -0.02 0.05; Ir(s) 1.43 -0.02 0.05; Ir(s) -1.38 2.72 0.05; Ir(s) -1.38 5.46 0.04; Ir(s) 1.38 2.72 0.05; Ir(s) 1.38 5.46 0.04"}}, "notes": ["In rev-vdW-DF2, r²SCAN+rVV10, optB88-vdW, RPBE the top lies below the reactants or the products, so the barrier is at least the rise to the higher of those."], "run_times": ["a search for a fragment's poses with the learned potential PET-MAD (84 atoms): 365 s on 16 vCPUs (Intel Xeon).", "a search for a step's saddles with the learned potential PET-MAD (84 atoms): 1,648 s on 16 vCPUs (Intel Xeon).", "rev-vdW-DF2 search for a saddle and its ends in our DFT code, with the learned potential PET-MAD choosing the steps, 2 runs (84 atoms): 651 to 1,057 s each on 16 vCPUs (Intel Xeon).", "rev-vdW-DF2 relaxation of a slab in our DFT code (80 atoms): 58 s on 16 vCPUs (Intel Xeon).", "rev-vdW-DF2 single point on a slab in our DFT code, with a search for lower electronic states, 3 runs (80 to 84 atoms): 29 to 641 s each on 16 vCPUs (AMD EPYC).", "r²SCAN+rVV10 single point on a slab in our DFT code, with a search for lower electronic states, 2 runs (80 to 84 atoms): 193 to 304 s each on 16 vCPUs (AMD EPYC).", "optB88-vdW single point on a slab in our DFT code, with a search for lower electronic states, 2 runs (80 to 84 atoms): 49 to 52 s each on 16 vCPUs (AMD EPYC).", "RPBE single point on a slab in our DFT code, with a search for lower electronic states, 2 runs (80 to 84 atoms): 56 to 57 s each on 16 vCPUs (AMD EPYC).", "searches for saddles and their ends with a learned potential, and not DFT (84 atoms): 16 s on one shared H100.", "rev-vdW-DF2 force constants of an adsorbate by finite differences in our DFT code (84 atoms): 732 s on 16 vCPUs (Intel Xeon)."]}